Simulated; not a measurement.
{"subject": "Segregation of N as an interstitial to the coincidence interface of Al3Sc(111) with Ru(0001)", "series": ["Guests as interstitials at the coincidence interface of Al3Sc(111) with Ru(0001), in which the guest changes", "N as an interstitial at the interfaces of Al3Sc (L12), in which the other material or the faces that meet changes"], "method": "Plane-wave PAW r²SCAN, at a cutoff of 510 eV, with no spin–orbit coupling, zero-point energy or entropy. The periodic cell has 124 sites and one guest for every 0.87 nm² of the interface, 10.0 Å from its images. Its size is fixed, and its second interface, whose atoms are held, is 14.1 Å away across the Al3Sc. The learned potential PET-MAD proposed forms at the interface from 66 starts. r²SCAN relaxed 6 of those forms, mostly the likeliest to be lowest. The perfect crystal, in a cell of 108 sites, was searched likewise. Throughout, the perfect crystal included, the guest is an added atom. It may prefer another sort of site, which isn't compared here. A guest beside a vacancy wasn't tried, and a large one may lie lower there. Nor was it tried on the sites of the Ru or inside that, where it may lie lower. Relaxations ran to 0.015 eV/Å, looser than the program's default, on 4 k-points with a Gaussian smearing of 0.25 eV. Each energy is a single point on 27 k-points, at a smearing of 0.15 eV, with a search for lower electronic states, extrapolated to no smearing. In those the program solves a few k-points and interpolates to the rest, which isn't its default, and the search's trials take a coarser mesh. The other cells' meshes are about as dense. The other methods are such single points on r²SCAN's lowest structures, scaled to their own volume of Al3Sc: PBEsol (480 eV, lengths × 0.9961) and RPBE (480 eV, lengths × 1.0128). Neighbours are an element's atoms up to 1.25 times as far as its nearest. A Bader charge is left out where the program warned that the basins are ill-defined. A segregation energy is a form's energy less that of the guest's lowest form in the perfect crystal, so a negative one means that the interface binds it. Whether the guest would dissolve or precipitate isn't tested.", "known_errors": "In our tests on 6 cases at interfaces, twice the area moved the lowest segregation energy by 0.04 eV on average (8% of the mean size, and at most 0.11 eV), and the change in the work of separation by 0.07 eV on average (8% of the mean size, and at most 0.18 eV). Harder searches on other potentials found a form over 0.05 eV lower, in the bulk or at the interface, in none of 20 random cases, and on the faces in 4 of 20. None of those tests had a compound wire or SiO2. An added guest in a conducting compound has many forms. ", "lab_check": "Too few measurements could be compared to pass or fail our segregation energies at interfaces. Against the only one, a loosely measured enthalpy at Al's interface with Al₂O₃, r²SCAN bound the guest too weakly, by 57% of the measured size.", "clean_interface": {"method": "r²SCAN", "surface_cells_of_wire_and_partner": [3, 13], "angle_between_their_shortest_lattice_vectors_deg": 16.1, "wire_strain_percent": 0, "partner_principal_strains_percent": [2.7, 2.7], "wire_thickness_A": 14.1, "partner_thickness_A": 8.5, "wire_atoms_in_a_full_layer": 12, "wire_atoms_added_at_the_interface": 0, "wires_outer_layers": [{"atoms": 12, "spacing_from_the_partners_first_layer_A": 2.17}], "pairs_across_the_interface": {"Al-Ru": {"shortest_A": 2.42, "within_3.2_A": {"pairs_per_nm2": 31.1, "mean_A": 2.71}}, "Sc-Ru": {"shortest_A": 2.45, "within_3.79_A": {"pairs_per_nm2": 15.0, "mean_A": 3.11}}}, "work_of_separation_J_m2": 3.97, "work_of_parting_one_layer_within_the_wire_J_m2": 2.54, "found_by": "learned potentials' searches over translations and the number of the wire's formula units, with the lowest forms relaxed in r²SCAN. The orientation and termination were chosen, and the interface was kept sharp."}, "in_the_perfect_crystal": [{"form": "interstitial", "r²SCAN": {"nearest_site_of_the_clean_cell_A": 2.04, "guest_to_neighbours_A": {"Al": [2.02, 2.02, 2.02, 2.02], "Sc": [2.16, 2.16]}, "guest_Voronoi_volume_A3": 8.8, "largest_move_of_the_host_A": 0.12, "guest_Bader_charge_e": -2.69}}, {"form": "interstitial", "r²SCAN": {"nearest_site_of_the_clean_cell_A": 1.68, "guest_to_neighbours_A": {"Al": [1.83, 1.83, 1.84], "Sc": [2.06]}, "guest_Voronoi_volume_A3": 10.4, "largest_move_of_the_host_A": 0.15, "guest_Bader_charge_e": -2.44, "above_the_lowest_eV": 0.7}}], "at_the_interface": [{"form": "interstitial, 2.3 Å from the plane", "such_places_per_nm2": 3.46, "r²SCAN": {"nearest_site_of_the_clean_cell_A": 1.88, "guest_to_neighbours_A": {"Al": [1.98, 2.0, 2.01, 2.08], "Sc": [2.16, 2.22]}, "guest_Voronoi_volume_A3": 8.9, "largest_move_of_the_host_A": 0.34, "guest_Bader_charge_e": -2.65, "segregation_energy_eV": -0.69}}, {"form": "interstitial, 2.4 Å from the plane", "such_places_per_nm2": 3.46, "r²SCAN": {"nearest_site_of_the_clean_cell_A": 1.98, "guest_to_neighbours_A": {"Al": [1.98, 2.01, 2.09, 2.09], "Sc": [2.12, 2.15]}, "guest_Voronoi_volume_A3": 8.9, "largest_move_of_the_host_A": 0.14, "guest_Bader_charge_e": -2.59, "segregation_energy_eV": -0.61}}, {"form": "interstitial, 2.4 Å from the plane", "such_places_per_nm2": 3.46, "r²SCAN": {"nearest_site_of_the_clean_cell_A": 1.93, "guest_to_neighbours_A": {"Al": [1.97, 2.0, 2.03, 2.16], "Sc": [2.14, 2.16]}, "guest_Voronoi_volume_A3": 9.0, "largest_move_of_the_host_A": 0.17, "guest_Bader_charge_e": -2.64, "segregation_energy_eV": -0.44}}, {"form": "interstitial, 2.0 Å from the plane", "such_places_per_nm2": 3.46, "r²SCAN": {"nearest_site_of_the_clean_cell_A": 1.56, "guest_to_neighbours_A": {"Al": [1.84, 1.84, 1.95], "Sc": [2.15, 2.6]}, "guest_Voronoi_volume_A3": 10.2, "largest_move_of_the_host_A": 0.31, "segregation_energy_eV": 0.0}}, {"form": "interstitial, 2.4 Å from the plane", "such_places_per_nm2": 3.46, "r²SCAN": {"nearest_site_of_the_clean_cell_A": 1.49, "guest_to_neighbours_A": {"Al": [1.84, 1.88, 1.97], "Sc": [2.15, 2.56]}, "guest_Voronoi_volume_A3": 10.6, "largest_move_of_the_host_A": 0.5, "guest_Bader_charge_e": -2.44, "segregation_energy_eV": 0.06}}, {"form": "interstitial, 2.5 Å from the plane", "such_places_per_nm2": 3.46, "r²SCAN": {"nearest_site_of_the_clean_cell_A": 1.53, "guest_to_neighbours_A": {"Al": [1.82, 1.85, 1.97], "Sc": [2.17, 2.63]}, "guest_Voronoi_volume_A3": 10.6, "largest_move_of_the_host_A": 0.38, "guest_Bader_charge_e": -2.44, "segregation_energy_eV": 0.07}}], "lowest_form": {"segregation_energy_eV": {"r²SCAN": -0.69, "PBEsol": -0.62, "RPBE": -0.59}, "agreement": "The methods agree on the sign. In r²SCAN, PBEsol and RPBE the interface binds the guest. They span 0.10 eV, or 14% of the largest."}, "cohesion": {"method": "The cell is parted between its two materials by 13 Å of vacuum, with a dipole correction, and relaxed. The change in the work of separation is the guest's energy on the faces less that in its lowest form at the interface (Rice and Wang's measure), so a positive one strengthens it and a negative one embrittles it. This is ideal brittle parting, with no plasticity, and it matters only as far as the guest gathers there. r²SCAN relaxed 5 of the potential's forms on the faces. The two materials stay joined at the cell's second interface.", "lab_check": "This sort missed its lab check, of the sign of a guest's effect on adhesion. With the guest in the lowest form that counted on either face, r²SCAN (in some cases r²SCAN+rVV10) had the right sign in 12 of 13 cases where it lowers a measured adhesion, and in 6 of 11 where it raises one (3 of 11 before we found values on oxides' faces unsound, and stopped counting them). With the guest kept on the wire's face those were 9 of 13 and 9 of 11. Most of the measurements are loose, and a bare face can be far more reactive than a real one.", "doubts": ["Some of these results are doubtful; see the notes after them."], "with_the_guest_on_the_face_of_the_wire": {"form": "added, 1.3 Å beneath the outermost plane of the face of Al3Sc", "r²SCAN": {"guest_to_neighbours_A": {"Al": [2.0, 2.0, 2.13, 2.13], "Sc": [2.12, 2.14]}, "guest_Voronoi_volume_A3": 9.1, "largest_move_of_the_host_A": 0.13, "guest_Bader_charge_e": -2.64, "change_in_work_function_eV": -0.05, "segregation_energy_eV": -0.67}, "change_in_work_of_separation_eV_per_guest": {"r²SCAN": 0.01, "PBEsol": -0.04}, "at_this_coverage": {"r²SCAN": {"J_m2": 0.0, "percent_of_the_clean_work": 0.0}}}, "with_the_guest_on_the_face_of_the_other_material": {"form": "added, 0.9 Å beyond the outermost plane of the face of Ru", "r²SCAN": {"guest_to_neighbours_A": {"Ru": [1.91, 1.91, 1.91]}, "largest_move_of_the_host_A": 0.12, "guest_Bader_charge_e": -0.94, "change_in_work_function_eV": 0.11, "segregation_energy_eV": -0.81}, "change_in_work_of_separation_eV_per_guest": {"r²SCAN": -0.12, "PBEsol": -0.23, "RPBE": -0.29}, "at_this_coverage": {"r²SCAN": {"J_m2": -0.02, "percent_of_the_clean_work": -0.6}}, "agreement": "The methods agree on the sign. In r²SCAN, PBEsol and RPBE it lowers the work of separation of the interface. They span 0.17 eV, or 59% of the largest."}, "notes_on_the_results": {"doubts": ["The clean Al3Sc parts more easily within itself, so this isn't where the joint would break, and its own atoms may also gain by staying on the other face."]}}, "structure": {"about": "The lowest form at the interface, relaxed in r²SCAN, in Å, from the guest outwards. The interface is normal to z.", "cell": [[8.669, 5.005, 0.0], [-8.669, 5.005, 0.0], [0.0, 0.0, 22.54]], "atoms": "N 0.00 0.00 0.00; Al -1.36 0.82 -1.19; Al 1.46 -0.52 1.25; Al 0.13 -1.64 -1.16; Al -0.15 1.67 1.22; Sc -1.51 -0.99 1.17; Sc 1.61 0.89 -1.25; Al -2.80 -1.71 -1.23; Al 0.07 3.33 -1.20; Al 0.33 -3.31 1.25; Al 0.13 0.02 -3.59; Al 2.95 1.66 1.31; Al 2.99 -1.67 -1.20; Al -3.05 1.56 1.30; Ru 0.81 1.16 3.40; Ru -1.21 -0.72 3.57; Ru 1.36 -1.64 3.37; Ru -1.81 1.96 3.35; Al -1.39 4.02 1.29; Sc -4.22 0.80 -1.18; Al -2.77 3.32 -1.16; Sc 1.50 4.09 1.09; Sc -1.28 -4.15 -1.17; Al -2.76 -0.01 -3.57; Al -1.32 -2.47 -3.57; Sc -1.31 2.51 -3.54; Sc 4.37 -0.84 1.11; Sc 1.57 -2.47 -3.54; Al -4.34 -1.07 1.28; Al 1.58 2.52 -3.59; Al 3.04 0.02 -3.59; Al 4.50 0.84 -1.20; Ru 3.38 0.36 3.40; Ru -0.69 -3.41 3.45; Ru -3.85 0.06 3.41; Ru 0.08 3.88 3.39; Ru 2.78 3.14 3.37; Ru -3.31 -2.58 3.40; Ru -0.79 0.83 5.52; Ru 1.85 -0.04 5.48; Ru 4.12 -2.32 3.37; Ru -0.14 -1.93 5.53; Al -5.65 -1.67 -1.21; Al -4.20 2.51 -3.56; Sc -4.21 -2.49 -3.56; Al -5.68 1.68 1.28; Sc -1.30 -0.80 -5.94; Al 0.15 1.70 -5.92; Al 1.59 -0.80 -5.93; Ru 1.19 2.72 5.47; Ru -2.83 -1.13 5.53; Al 6.08 1.39 1.33; Ru 2.56 -2.70 5.47; Ru -3.44 1.58 5.49; Al -5.64 0.03 -3.57; Ru -1.50 3.51 5.49; Al -2.75 1.70 -5.93; Al 0.13 -3.31 -5.91; Al 3.03 1.70 -5.94; Al 5.92 0.02 -3.56; Ru 6.04 -0.33 3.39; Ru 3.82 1.91 5.49; Ru 4.51 -0.76 5.50; Ru 0.49 -4.59 5.48; Al -7.08 0.85 -1.18; Al -4.19 -0.79 -5.92; Al -2.74 -3.31 -5.93; Al -1.30 4.21 -5.93; Sc 4.48 -0.81 -5.95; Ru -6.66 0.76 3.38; Ru 0.74 1.16 7.56; Ru -1.26 -0.75 7.56; Ru -5.47 -0.36 5.46; Ru 1.45 -1.57 7.57; Ru -1.92 1.99 7.57; Ru 3.39 0.37 7.57; Ru -0.62 -3.45 7.57; Al -5.63 1.70 -5.93; Al -1.28 0.86 -8.29; Al 0.14 -1.62 -8.29; Ru 0.06 3.90 7.53; Sc 1.61 0.86 -8.30; Ru -3.92 0.03 7.56; Ru 2.72 3.08 7.52; Ru 6.46 1.18 5.50; Ru -3.33 -2.70 7.57; Al -2.72 -1.60 -8.28; Ru 4.10 -2.30 7.57; Al 0.18 3.38 -8.28; Al 3.05 -1.61 -8.31; Al -8.55 0.04 -3.56; Sc -7.08 -0.79 -5.93; Sc -4.17 0.90 -8.30; Sc -1.31 -4.12 -8.30; Al -2.74 3.38 -8.31; Al 4.49 0.88 -8.32; Ru 6.05 -0.35 7.57; Ru -0.86 0.78 9.64; Ru 1.79 -0.04 9.64; Ru -0.14 -1.89 9.64; Ru 1.06 2.70 9.58; Ru -6.57 0.77 7.52; Ru -2.81 -1.18 9.64; Al -5.63 -1.60 -8.28; Ru -3.43 1.53 9.64; Ru 2.63 -2.81 9.68; Ru -1.45 3.63 9.68; Ru 3.68 1.89 9.68; Ru 0.57 -4.52 9.58; Ru 4.51 -0.76 9.71; Al 0.25 0.04 -10.80; Al -7.09 0.87 -8.28; Sc -1.21 2.46 -10.60; Sc 1.49 -2.43 -10.60; Ru -5.44 -0.48 9.58; Al 1.78 2.58 -10.65; Al -2.73 0.16 -10.80; Al -1.34 -2.48 -10.80; Al 3.14 0.14 -10.79; Sc -4.09 -2.32 -10.60; Ru 6.49 1.23 9.64; Al 0.10 4.93 -10.65; Al 4.41 -2.40 -10.79; Al -5.69 0.21 -10.65; Al 5.97 -0.03 -10.79"}, "run_times": ["relaxations with the learned potential PET-MAD, which propose the guest's sites, 3 runs (108 to 124 atoms): 109 to 326 s each on 16 vCPUs (AMD EPYC, Intel Xeon).", "r²SCAN relaxation, 19 runs (108 to 125 atoms): 79 to 635 s each on 8 vCPUs (AMD EPYC, Intel Xeon).", "r²SCAN single point, with a search for lower electronic states, in the DFT code, 3 runs (108 to 109 atoms): 355 to 442 s each on 8 vCPUs (AMD EPYC).", "PBEsol stresses of the perfect crystal, for its lattice, in the DFT code (4 atoms): 5 s on 16 vCPUs (AMD EPYC).", "PBEsol single point, with a search for lower electronic states, in the DFT code, 2 runs (108 to 109 atoms): 115 to 137 s each on 8 vCPUs (AMD EPYC).", "RPBE stresses of the perfect crystal, for its lattice, in the DFT code (4 atoms): 5 s on 16 vCPUs (AMD EPYC).", "RPBE single point, with a search for lower electronic states, in the DFT code, 2 runs (108 to 109 atoms): 137 to 166 s each on 8 vCPUs (AMD EPYC).", "r²SCAN single point, with a search for lower electronic states, in the DFT code, 3 runs (124 to 125 atoms): 38 to 54 s each on one H200.", "r²SCAN single point, with a search for lower electronic states, in the DFT code, 7 runs (124 to 125 atoms): 400 to 704 s each on 16 vCPUs (AMD EPYC, Intel Xeon).", "PBEsol single point, with a search for lower electronic states, in the DFT code, 5 runs (124 to 125 atoms): 18 to 26 s each on one H200.", "RPBE single point, with a search for lower electronic states, in the DFT code, 5 runs (124 to 125 atoms): 19 to 28 s each on one H200."]}